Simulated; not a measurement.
{"formula": "BAs", "crystal": "BAs", "space_group": "F-43m", "property": "how much a point defect lowers the lattice thermal conductivity", "of": {"defect": "Cu on B's site", "site": "4a (0, 0, 0)", "charge": 0, "unpaired_electrons": 0, "masses_amu": {"Cu": 63.5, "B": 10.8}, "1e20_per_cm3_as_percent_of_the_atoms": 0.14}, "method": {"programs": "VASP 6.6.1, with our own scripts for the relaxations and force constants", "steps": ["The defect's spin and starting structure were taken from a separate search of ours in VASP, among several structures.", "The aim was to relax it in r²SCAN in supercells of 64 and 216 sites, and in HSE06 and PBEsol in 64, and to take its force constants from moving the nearby atoms by ±0.02 Å, for its scattering of phonons. The runs have a cutoff of 420 eV and one k-point, away from Γ, but for r²SCAN's relaxation in the small supercell, which has 4 symmetric ones."], "sites_in_the_supercells": {"small": 64, "large": 216}}, "no_result": "Relaxed in r²SCAN, in the small supercell, its highest filled level lies only 0.04 eV below the lowest empty one of that spin. Its vibrations would then mix those levels, which force constants don't describe.", "structure": {"host": {"cell_in_Å": {"r²SCAN": {"a": 4.787}, "HSE06": {"a": 4.768}, "PBEsol": {"a": 4.778}}, "sites_in_r²SCAN": [["B", "4a", 0.0, 0.0, 0.0], ["As", "4c", 0.25, 0.25, 0.25]], "starting_structure": "a measured one from the Crystallography Open Database"}}, "run_times": ["r²SCAN relaxation in VASP (64 atoms): 704 s on 32 vCPUs (Intel Xeon).", "r²SCAN relaxation in VASP (64 atoms): 198 s on 16 vCPUs (AMD EPYC)."]}